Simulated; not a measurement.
{"formula": "TiRhIrCu", "space_group": "F-43m", "property": "Bader charges", "method": {"name": "r²SCAN, with Bader's analysis of the density", "program": "our DFT code", "known_error": "In our tests on over 100 crystals, our DFT code's and VASP's mean charges of an element differed by 0.01 e in the median, and by about 0.3 e at most, in perchlorates, where our DFT code's match a calculation with all the electrons."}, "notes": ["A Bader charge is not an oxidation state: in a salt it's usually smaller, and in an alloy it also counts how the atoms share the space.", "Our own script averages the atoms' charges, and gives any maximum of the density on a bond between two like atoms of a non-metal or metalloid to those atoms.", "Electrons between the atoms, as in an electride, count as an atom's unless the density has a maximum there.", "The values leave out spin–orbit coupling."], "structure": {"cell": {"a": 6.027}, "sites": [["Ti", "4a", 0, 0, 0], ["Rh", "4c", 0.25, 0.25, 0.25], ["Ir", "4d", 0.75, 0.75, 0.75], ["Cu", "4b", 0.5, 0.5, 0.5]], "relaxed_in": "r²SCAN", "starting_structure": "a calculated one from the Alexandria database"}, "values": {"mean_charges_e": {"Ti": 1.59, "Rh": -0.62, "Ir": -1.11, "Cu": 0.14}, "mean_basin_volumes_Å3": {"Ti": 8.6, "Rh": 16.3, "Ir": 19.2, "Cu": 10.6}}, "ground_state": {"method": "r²SCAN", "program": "our DFT code", "energy_above_hull_meV_per_atom": 76, "magnetic_order": "none"}, "run_times": {"this_property": ["Our DFT code, r²SCAN single point with Bader charges (4 atoms, 16×16×16 k-mesh): 15 s on 4 vCPUs (Intel Xeon)."]}}